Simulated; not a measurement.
{"material": "amorphous SiO₂/largely crystalline HfO₂ with an oxide layer of 75% Ga and 25% Y", "family": "dipole layers between amorphous silica and largely crystalline hafnia", "design": {"dopant": "Ga", "codopant": "Y", "share": 25}, "added_cations_1e14_per_cm2": {"Ga": 5.44, "Y": 1.81}, "method": "Learned potentials made this structure. NEP89 quenched the two films, and PET-MAD relaxed them, and then, with every mass set to 25 u, melted the middle of the stack at 5000 K, held it at 3200 K for 4.5 ps, cooled it to 1400 K in 9 ps and then to 100 K, and relaxed it. r²SCAN at 500 eV (PAW, Γ point, dipole correction) then relaxed it for up to 12 steps, towards 0.12 eV/Å. Atoms tagged 0 stayed where the potentials put them, and those tagged 2 moved as one body. The undoped stacks' and crystalline oxides' values were calculated beforehand in the DFT code, with the same PAW files. A threshold shift is the vacuum step of a blank, which is the same stack with a layer of HfO₂, less this stack's.", "check_against_measurements": "This method missed its check: for six elements, differences between mean shifts were 0.32 V off, where 0.25 was allowed and predicting no change gives 0.44. That supports a large change's direction, and not its size. The other quantities are unchecked. No measured shift was compared for Ga. Measured with Y alone, in other stacks: −0.14 V for 0.1 nm of its oxide, and −0.22 V for 0.7 nm (Zheng et al., IEEE Transactions on Electron Devices, 2022).", "limits": "There is no silicon channel, gate metal or fixed charge, and the layer was put at the interface by hand. The potentials have no explicit long-range electrostatics. PET-MAD's energies favour large dipoles more than r²SCAN's do, so it probably exaggerates differences between layers. The slab's free faces can set its gap. The melt's height is fixed by an assumed volume for each oxide, which the added thickness mostly repeats.", "note": "This is one small glass. Its step scatters from glass to glass by 0.6 to 1.2 V, depending on the layer, so only the mean of many is a prediction. A state's shares are as the DFT code divides it among the atoms, and another division would give other shares.", "zero_of_the_shifts": "The blank only adds HfO₂ to HfO₂, which should shift nothing, yet its vacuum step lies 0.26 ± 0.05 V from that of the stack with no layer, for an unknown cause. So the zero of these shifts is unsure by about that much, and those from the blank were mostly more negative than the measured ones. This layer's mean shift is negative from the blank and positive from the stack with no layer, so the calculation doesn't show which way it moves a threshold.", "threshold_shift_of_all_cells_V": {"mean": -0.03, "standard_error": 0.063, "cells": 128, "mean_from_the_stack_with_no_layer": 0.234}, "r2SCAN": {"vacuum_step_hafnia_less_silica_eV": -2.101, "slab_gap_eV": 3.681, "highest_filled_state_shares": {"O": 0.93, "Si": 0.02, "Hf": 0.0, "Ga": 0.02, "Y": 0.03}, "lowest_empty_state_shares": {"O": 0.41, "Si": 0.0, "Hf": 0.56, "Ga": 0.02, "Y": 0.0}, "threshold_shift_V": 0.683, "largest_force_left_eV_per_angstrom": 0.252, "dopants": {"Ga": {"effective_coordination_number": 3.99, "oxygen_bond_angstrom": 1.869, "share_of_its_oxygens_on_Si": 0.5, "share_of_its_oxygens_on_Hf": 0.33}, "Y": {"effective_coordination_number": 4.96, "oxygen_bond_angstrom": 2.263, "share_of_its_oxygens_on_Si": 0.5, "share_of_its_oxygens_on_Hf": 0.42}}, "Si_O_Si_bridges": 41, "oxygens_on_one_Si": 14, "O_O_bonds": 0}, "structure_from_the_learned_potentials": {"cell_angstrom": [10.5, 10.5, 29.0], "elements": "O O O O O O Si O O O O O Si Si O O Si O O Si O O Si Si O O O Si O Si Si O O O O O Si O O O Si O O Si Si Si O Si Si Si Si Si O O Si Si O O O O O Si O O Si O O O O O O O Hf O Hf Hf O Hf Hf Hf O Hf O O O O O O O Hf Hf O Hf Hf O O O O Hf O O O Hf O O O O Hf O O O O O Hf O O O Hf Hf Hf O Hf O O O Hf Hf O O O O O O O O O O Hf Hf O O O Hf O O Ga O Y O O O Ga Ga O O Y O O O O O Ga Ga Ga", "tags": "11011101000011110100001111110101011001101010001011111001111110011000000121112121222212212121211121221121211211122111211112222122112212222121112211111111111111111111", "positions_angstrom": [[7.482, 3.634, 11.625], [2.224, 0.261, 13.457], [5.738, 10.232, 6.459], [6.598, 7.542, 14.129], [3.758, 7.034, 13.857], [3.738, 0.592, 11.189], [6.43, 6.566, 7.688], [2.632, 7.906, 11.732], [1.25, 0.537, 7.572], [0.655, 1.933, 5.452], [3.642, 8.702, 6.897], [6.142, 5.999, 9.209], [7.239, 4.755, 12.733], [4.84, 6.382, 10.15], [10.06, 1.316, 9.251], [5.155, 7.312, 11.496], [0.728, 7.141, 8.088], [2.251, 1.831, 9.605], [9.621, 7.134, 5.542], [8.644, 1.46, 8.427], [10.139, 5.967, 7.846], [3.02, 0.403, 5.779], [4.047, 7.915, 12.495], [7.656, 10.442, 12.615], [9.12, 7.774, 13.399], [7.276, 1.061, 11.558], [0.348, 8.904, 11.66], [1.32, 0.086, 14.789], [0.461, 9.756, 5.347], [7.541, 7.602, 12.84], [0.999, 1.764, 8.609], [3.992, 5.151, 10.644], [2.16, 6.698, 7.436], [0.956, 7.344, 9.677], [5.392, 2.522, 10.417], [4.944, 6.432, 6.973], [1.363, 0.512, 5.956], [7.761, 2.454, 9.316], [7.328, 8.967, 11.98], [7.773, 0.113, 8.2], [3.132, 0.446, 9.686], [8.379, 9.39, 6.03], [7.378, 4.316, 17.497], [7.14, 9.61, 7.087], [4.124, 10.233, 6.837], [3.674, 7.267, 7.608], [2.063, 3.094, 12.537], [10.28, 2.947, 6.437], [1.542, 8.448, 10.679], [10.076, 9.045, 13.046], [10.318, 2.421, 15.994], [6.935, 2.412, 10.696], [0.73, 5.781, 13.744], [0.056, 8.493, 7.493], [9.87, 8.713, 6.04], [3.694, 0.323, 12.788], [0.259, 1.31, 14.916], [9.255, 10.421, 12.931], [8.218, 4.577, 14.002], [10.386, 7.342, 18.128], [6.981, 0.077, 14.094], [9.252, 5.818, 6.49], [8.962, 2.128, 6.975], [7.538, 6.201, 12.04], [7.266, 2.956, 16.609], [9.746, 4.379, 5.846], [3.961, 7.389, 9.203], [6.796, 8.162, 7.751], [7.65, 5.815, 6.895], [4.055, 0.388, 8.33], [0.745, 3.134, 7.752], [2.157, 9.656, 9.793], [5.282, 6.702, 22.123], [8.748, 4.288, 19.678], [5.214, 0.45, 18.272], [8.805, 5.852, 18.23], [5.281, 2.818, 23.596], [6.992, 8.318, 19.577], [3.531, 4.114, 23.226], [1.965, 0.483, 18.19], [1.782, 2.819, 23.599], [7.033, 9.365, 23.224], [0.032, 0.335, 21.838], [7.031, 2.864, 21.642], [8.927, 9.324, 16.424], [5.284, 8.07, 23.594], [5.281, 0.01, 23.648], [3.402, 4.651, 17.941], [3.529, 2.863, 21.642], [1.786, 5.897, 18.258], [3.532, 9.365, 23.224], [6.971, 9.764, 18.043], [7.029, 4.114, 23.226], [0.09, 3.226, 19.443], [5.315, 9.534, 19.841], [0.05, 4.762, 17.983], [3.532, 0.336, 21.835], [3.028, 4.827, 14.833], [8.779, 6.7, 22.124], [0.035, 8.115, 21.638], [1.877, 9.582, 19.825], [8.859, 1.716, 19.75], [0.032, 9.362, 23.225], [1.702, 1.804, 19.868], [3.533, 5.587, 21.837], [8.699, 2.357, 16.124], [5.371, 1.762, 19.973], [1.781, 6.7, 22.122], [0.332, 2.117, 17.534], [3.599, 9.795, 18.082], [5.416, 4.269, 19.418], [8.782, 8.069, 23.595], [8.781, 0.011, 23.653], [7.07, 3.124, 19.57], [1.437, 7.096, 16.254], [3.539, 7.127, 18.059], [0.032, 2.862, 21.644], [8.743, 0.256, 18.183], [0.109, 8.593, 19.66], [3.529, 3.223, 19.465], [8.742, 9.504, 19.764], [5.283, 1.451, 22.124], [3.533, 8.114, 21.64], [1.781, 5.26, 23.65], [5.281, 5.26, 23.651], [5.121, 5.862, 18.067], [1.781, 1.45, 22.126], [8.783, 2.82, 23.599], [7.017, 7.054, 17.958], [1.768, 4.338, 19.762], [8.778, 5.26, 23.652], [7.03, 5.586, 21.837], [1.745, 7.026, 19.958], [7.035, 8.115, 21.639], [1.781, 8.069, 23.593], [7.034, 0.338, 21.836], [1.782, 0.01, 23.652], [3.586, 8.429, 19.587], [0.03, 4.114, 23.228], [5.419, 0.052, 16.214], [5.298, 6.975, 19.962], [8.695, 6.942, 19.993], [8.783, 1.452, 22.127], [0.029, 5.587, 21.838], [5.384, 6.035, 16.139], [10.238, 7.998, 16.308], [0.526, 9.143, 14.42], [6.842, 8.763, 15.891], [4.423, 9.397, 13.028], [0.112, 10.092, 18.207], [9.134, 6.451, 16.083], [5.691, 1.193, 14.823], [2.161, 6.518, 14.716], [6.13, 2.842, 15.512], [6.97, 1.863, 17.863], [4.043, 3.389, 11.768], [4.529, 1.541, 13.45], [0.253, 3.828, 15.292], [2.02, 10.488, 16.193], [5.632, 4.629, 13.186], [3.604, 1.839, 18.033], [4.801, 5.497, 14.565], [9.651, 5.409, 14.683], [1.579, 4.02, 13.904]]}, "structure_after_r2SCAN": {"cell_angstrom": [10.5, 10.5, 29.0], "elements": "O O O O O O Si O O O O O Si Si O O Si O O Si O O Si Si O O O Si O Si Si O O O O O Si O O O Si O O Si Si Si O Si Si Si Si Si O O Si Si O O O O O Si O O Si O O O O O O O Hf O Hf Hf O Hf Hf Hf O Hf O O O O O O O Hf Hf O Hf Hf O O O O Hf O O O Hf O O O O Hf O O O O O Hf O O O Hf Hf Hf O Hf O O O Hf Hf O O O O O O O O O O Hf Hf O O O Hf O O Ga O Y O O O Ga Ga O O Y O O O O O Ga Ga Ga", "tags": "11011101000011110100001111110101011001101010001011111001111110011000000121112121222212212121211121221121211211122111211112222122112212222121112211111111111111111111", "positions_angstrom": [[7.967, 3.544, 11.692], [2.565, 0.16, 13.414], [5.738, 10.232, 6.459], [6.791, 7.428, 13.963], [4.082, 7.3, 13.827], [3.9, 0.722, 11.112], [6.43, 6.566, 7.688], [2.847, 7.952, 11.688], [1.25, 0.537, 7.572], [0.655, 1.933, 5.452], [3.642, 8.702, 6.897], [6.142, 5.999, 9.209], [7.684, 4.742, 12.703], [4.868, 6.395, 10.145], [10.059, 1.313, 9.251], [5.373, 7.338, 11.417], [0.728, 7.141, 8.088], [2.243, 1.847, 9.597], [9.621, 7.134, 5.542], [8.644, 1.46, 8.427], [10.139, 5.967, 7.846], [3.02, 0.403, 5.779], [4.293, 8.047, 12.375], [7.936, 10.392, 12.53], [9.302, 7.853, 13.54], [7.479, 1.01, 11.511], [0.509, 8.771, 11.716], [1.693, 0.067, 14.757], [0.461, 9.756, 5.347], [7.848, 7.564, 12.744], [0.999, 1.764, 8.609], [4.008, 5.232, 10.761], [2.16, 6.698, 7.436], [1.034, 7.359, 9.668], [5.628, 2.732, 10.735], [4.944, 6.432, 6.973], [1.363, 0.512, 5.956], [7.768, 2.475, 9.298], [7.679, 8.912, 11.869], [7.773, 0.113, 8.2], [3.164, 0.507, 9.69], [8.379, 9.39, 6.03], [7.874, 4.279, 17.357], [7.14, 9.61, 7.087], [4.124, 10.233, 6.837], [3.674, 7.267, 7.608], [2.339, 2.941, 12.596], [10.28, 2.947, 6.437], [1.683, 8.429, 10.671], [10.305, 9.068, 13.096], [10.823, 2.44, 15.991], [7.162, 2.45, 10.785], [1.07, 5.808, 13.675], [0.056, 8.493, 7.493], [9.87, 8.713, 6.04], [3.987, 0.415, 12.687], [0.709, 1.349, 14.881], [9.528, 10.458, 12.894], [8.619, 4.614, 14.008], [10.806, 7.416, 18.048], [7.252, -0.086, 14.01], [9.252, 5.818, 6.49], [8.962, 2.128, 6.975], [7.994, 6.172, 11.962], [7.751, 2.888, 16.534], [9.746, 4.379, 5.846], [3.961, 7.389, 9.203], [6.796, 8.162, 7.751], [7.65, 5.815, 6.895], [4.055, 0.388, 8.33], [0.745, 3.134, 7.752], [2.21, 9.707, 9.849], [5.688, 6.771, 22.044], [9.136, 4.357, 19.63], [5.601, 0.467, 18.21], [9.206, 5.89, 18.17], [5.688, 2.887, 23.517], [7.379, 8.347, 19.501], [3.938, 4.183, 23.147], [2.361, 0.533, 18.129], [2.188, 2.887, 23.52], [7.439, 9.434, 23.145], [0.438, 0.404, 21.759], [7.438, 2.933, 21.563], [9.277, 9.309, 16.398], [5.69, 8.139, 23.515], [5.688, 0.079, 23.569], [3.8, 4.696, 17.833], [3.936, 2.932, 21.562], [2.18, 5.95, 18.188], [3.938, 9.433, 23.145], [7.318, 9.733, 17.94], [7.436, 4.183, 23.147], [0.518, 3.285, 19.377], [5.709, 9.577, 19.789], [0.446, 4.812, 17.937], [3.938, 0.405, 21.756], [3.525, 4.911, 14.434], [9.186, 6.769, 22.045], [0.442, 8.184, 21.559], [2.249, 9.644, 19.752], [9.265, 1.79, 19.612], [0.438, 9.431, 23.146], [2.128, 1.864, 19.825], [3.939, 5.656, 21.758], [9.235, 2.187, 16.33], [5.768, 1.82, 19.905], [2.188, 6.769, 22.043], [1.01, 2.257, 17.462], [3.986, 9.834, 18.024], [5.847, 4.312, 19.276], [9.188, 8.138, 23.516], [9.188, 0.08, 23.574], [7.495, 3.157, 19.479], [1.811, 7.024, 16.15], [3.901, 7.183, 17.998], [0.439, 2.931, 21.565], [9.07, 0.266, 18.052], [0.471, 8.676, 19.581], [3.955, 3.268, 19.369], [9.096, 9.568, 19.678], [5.689, 1.52, 22.045], [3.939, 8.182, 21.56], [2.188, 5.329, 23.57], [5.688, 5.329, 23.572], [5.483, 5.933, 17.988], [2.188, 1.519, 22.047], [9.189, 2.888, 23.52], [7.42, 7.038, 17.918], [2.197, 4.395, 19.682], [9.184, 5.329, 23.573], [7.437, 5.655, 21.758], [2.13, 7.088, 19.892], [7.442, 8.184, 21.56], [2.188, 8.137, 23.514], [7.44, 0.407, 21.757], [2.189, 0.078, 23.573], [3.957, 8.485, 19.52], [0.437, 4.183, 23.149], [5.792, 0.02, 16.159], [5.678, 7.017, 19.879], [9.131, 7.02, 19.92], [9.19, 1.52, 22.048], [0.436, 5.655, 21.759], [5.728, 6.314, 16.077], [10.639, 8.022, 16.228], [0.794, 9.168, 14.436], [7.192, 8.691, 15.831], [4.799, 9.518, 12.774], [0.468, 10.219, 18.15], [9.501, 6.493, 16.054], [6.053, 1.125, 14.745], [2.569, 6.515, 14.594], [6.76, 2.719, 15.321], [7.304, 1.864, 17.787], [4.318, 3.616, 12.073], [4.824, 1.566, 13.46], [0.609, 3.869, 15.273], [2.376, 10.418, 16.163], [6.09, 4.746, 13.159], [4.019, 1.879, 17.954], [5.408, 5.964, 14.359], [10.041, 5.45, 14.672], [1.892, 4.052, 13.83]]}, "run_times": ["melt and quench of 2 cells with the learned potential PET-MAD, 64 runs (164 atoms): 2,656 to 9,174 s each on 4 vCPUs (AMD EPYC, Intel Xeon).", "r²SCAN relaxation, 128 runs (164 atoms): 116 to 869 s each on 16 vCPUs (AMD EPYC, Intel Xeon).", "HSE06 single point, 4 runs (164 atoms): 796 to 1,583 s each on 16 vCPUs (Intel Xeon)."]}